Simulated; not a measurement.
{"formula": "KScO2", "space_group": "R-3m", "property": "Bader charges", "method": {"name": "r²SCAN, with Bader's analysis of the density", "program": "our DFT code", "known_error": "In our tests on over 100 crystals, our DFT code's and VASP's mean charges of an element differed by 0.01 e in the median, and by about 0.3 e at most, in perchlorates, where our DFT code's match a calculation with all the electrons."}, "notes": ["A Bader charge is not an oxidation state: in a salt it's usually smaller, and in an alloy it also counts how the atoms share the space.", "Our own script averages the atoms' charges, and gives any maximum of the density on a bond between two like atoms of a non-metal or metalloid to those atoms.", "The remaining notes are on the crystal's structure and ground state.", "The gap in r²SCAN is typically 20 to 30% too narrow, by our tests."], "values": {"mean_charges_e": {"K": 0.81, "Sc": 2.06, "O": -1.43}, "mean_basin_volumes_Å3": {"K": 16.8, "Sc": 8.6, "O": 14.6}}, "structure": {"cell": {"a": 3.213, "c": 18.314}, "sites": [["K", "3a", 0, 0, 0], ["Sc", "3b", 0, 0, 0.5], ["O", "6c", 0, 0, 0.226]], "relaxed_in": "r²SCAN", "starting_structure": "a calculated one from the Materials Project"}, "ground_state": {"method": "r²SCAN", "program": "our DFT code", "energy_above_hull_meV_per_atom": 0, "magnetic_order": "none"}, "run_times": {"this_property": ["Our DFT code, r²SCAN single point with Bader charges (4 atoms, 722 k-points): 5 s on 4 vCPUs (AMD EPYC)."]}}